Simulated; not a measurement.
{"formula": "Ag4Br5Cl2", "space_group": "P-1", "property": "relaxed structure and formation energy", "method": {"name": "r²SCAN+rVV10", "program": "dft"}, "notes": ["The hull is built from a list of measured and predicted phases of these elements, in the same method. Most of those were relaxed by a learned potential and then loosely by DFT, which in a few left the potential's cell as it was.", "In our tests the cohesive energies of 22 transition metals missed by 0.4 eV per atom on average, and a compound carries its elements' errors in proportion.", "The states at the Fermi level are averaged over about 0.1 eV.", "A label such as Ag1 counts that element's sites, in the structure's order.", "The formation energy is relative to fcc Ag, solid Br₂ and Cl₂ molecules.", "Our list of phases has no other structure of this formula, so none was compared."], "caution": "Some of these results are doubtful; see the notes after them.", "structure": {"cell": {"a": 4.26, "b": 8.1, "c": 9.197, "alpha": 76.96, "beta": 94.95, "gamma": 76.17}, "sites": [["Ag", "2i", -0.0133, 0.3263, 0.3736], ["Ag", "2i", 0.3879, 0.9936, 0.7927], ["Br", "1a", 0, 0, 0], ["Br", "2i", 0.2122, 0.334, 0.6562], ["Br", "2i", 0.523, 0.6493, 0.8285], ["Cl", "2i", 0.203, 0.0069, 0.3772]], "relaxed_in": "r²SCAN+rVV10", "before_relaxation": {"source": "a calculated one from the Alexandria database", "space_group": "P-1", "cell": {"a": 4.662, "b": 8.213, "c": 9.451, "alpha": 75.51, "beta": 88.79, "gamma": 75.38}, "sites": [["Ag", "2i", 0.0268, 0.3379, 0.364], ["Ag", "2i", 0.3275, 0.9865, 0.7749], ["Br", "1a", 0, 0, 0], ["Br", "2i", 0.1735, 0.3267, 0.6475], ["Br", "2i", 0.433, 0.6444, 0.812], ["Cl", "2i", 0.2292, 0.0201, 0.372]]}}, "values": {"formation_energy_eV_per_atom": -0.347, "energy_above_hull_meV_per_atom": 75, "cohesive_energy_eV_per_atom": 2.41, "band_gap_eV": 0.0, "states_at_fermi_level_per_eV_per_atom": 0.46, "unenhanced_sommerfeld_coefficient_mJ_per_K2_per_mol_of_atoms": 1.08, "density_g_per_cm3": 5.04, "volume_Å3_per_atom": 26.99, "magnetic_order": "none", "dimensions_of_bonding": 3, "is_polar": false, "nearest_neighbours_Å": {"Ag–Cl": 2.44, "Ag–Br": 2.62}, "neighbours": {"Ag1": "1 Cl at 2.52 Å and 4 Br at 2.62 to 2.93 Å", "Ag2": "2 Cl at 2.44 and 2.85 Å and 4 Br (1 at 2.63, 2 at 2.65 and 1 at 3.11 Å) [AgCl₂Br₄ octahedron, uneven bonds, angles 78 to 107°]", "Br1": "4 Ag (2 at 2.63 and 2 at 3.11 Å, the nearest two 180° apart)", "Br2": "3 Ag (1 at 2.62, 1 at 2.65 and 1 at 2.71 Å)", "Br3": "3 Ag (1 at 2.65, 1 at 2.67 and 1 at 2.93 Å)", "Cl": "3 Ag (1 at 2.44, 1 at 2.52 and 1 at 2.85 Å, the nearest two 104° apart)"}, "shortest_distances_of_other_pairs_Å": {"Ag–Ag": 3.87}, "lowest_mixture_of_other_formulas": [{"formula": "Ag3Br2Cl2", "space_group": "P-1", "share_of_atoms": 0.636, "formation_energy_eV_per_atom": -0.531, "structure_is_from": "OQMD"}, {"formula": "Ag3Br4", "space_group": "C2/m", "share_of_atoms": 0.212, "formation_energy_eV_per_atom": -0.397, "structure_is_by_analogy": true}, {"formula": "Br2", "share_of_atoms": 0.151}], "energy_above_that_mixture_meV_per_atom": 75}, "notes_on_the_results": {"notes": ["DFT reaches this structure both by itself and after a learned potential has taken the relaxation's first steps. No distortion of lower symmetry was looked for, except any that an order of spins or orbitals brings, so the crystal may be unstable against one.", "The crystal's relaxation moved far from the starting structure.", "Through its 4 Br and 1 Cl, Ag1 shares edges with 3 Ag, and corners with 4 Ag (Ag–Br–Ag 99 to 158°). Through its 4 Br and 2 Cl, Ag2 shares edges with 5 Ag, and corners with 4 Ag (Ag–Br–Ag 101 to 180°).", "No lower state came from starting with parallel or opposed spins.", "By the formula's charges, there are holes on its Ag or its anions, which r²SCAN+rVV10 may spread too far. So the real crystal may have moments or a gap, as most other salts with such holes do in our calculations."], "on_the_method": {"known_error": "On compounds with a large volume per atom in our tests, it missed measured formation enthalpies by 0.06 eV per atom and volumes by 1.7% on average. Its competing phases and elements may have used any of our builds. Put on one zero, their energies agreed within 0.13 meV per atom in nine of ten, but about one magnetic run in fifty ended in another state."}}, "run_times": {"relaxation_and_ground_state": ["The learned potential PET-MAD, first guess at the structure, which DFT may not use (11 atoms): 13 s on 4 vCPUs (AMD EPYC).", "r²SCAN+rVV10 single point, 19 runs: from 3 s (11 atoms, 96 k-points, light settings) to 41 s (22 atoms, 4×4×4 k-mesh, spin-polarised, light settings) on 16 vCPUs, summing to 5.6 min.", "r²SCAN+rVV10 relaxation, 4 runs (11 atoms): from 9 s (60 k-points, 3 steps) to 14 s (128 k-points, 8 steps) on 16 vCPUs, summing to 46 s.", "r²SCAN+rVV10 single point with band energies (11 atoms, 160 k-points, bands at 388 k-points): 31 s on 16 vCPUs (Intel Xeon).", "Together these used 1.8 vCPU-hours."]}}